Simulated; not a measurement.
{"formula": "RbK2RuO4", "space_group": "I-4", "property": "magnetic ground state among collinear orders", "method": {"name": "r²SCAN", "program": "dft", "known_error": "On insulators without a U in our tests, it told rightly whether a magnet has a net moment or is an antiferromagnet in 124 of 135, missed measured ordered moments by 0.4 μB on average, and gave an order to 9 of 22 that really have none. Its competing phases and elements may have used any of our builds. Put on one zero, their energies agreed within 0.13 meV per atom in nine of ten, but about one magnetic run in fifty ended in another state."}, "notes": ["The moments are spins alone, and a site's is that within a sphere whose radius is about 0.4 of its atom's shortest bond. That holds only a third to three quarters of a 4d or 5d ion's spin."], "caution": "Some of these results are doubtful; see the notes after them.", "values": {"magnetic_order": "antiferromagnetic", "kind_of_order_is_decided_in_this_method": true, "net_moment_μB_per_formula_unit": 0.0, "site_moments_μB": {"Ru": [0.48, -0.48], "O": [0.07, -0.07]}, "list_of_orders": [{"order": "the ground state's order (spins opposed in half of the Ru–Ru pairs at 6.09 Å and all at 6.18 Å)", "energy_meV_per_magnetic_atom": -2.6}, {"order": "spins opposed in half of the Ru–Ru pairs at 6.09 Å and half at 6.18 Å", "energy_meV_per_magnetic_atom": -1.7}, {"order": "spins opposed in all of the Ru–Ru pairs at 6.09 Å and none at 6.18 Å", "energy_meV_per_magnetic_atom": -1.4}, {"order": "parallel spins", "energy_meV_per_magnetic_atom": 0}]}, "structure": {"cell": {"a": 6.184, "c": 8.49}, "sites": [["Rb", "2a", 0, 0, 0], ["K", "2b", 0, 0, 0.5], ["K", "2c", 0, 0.5, 0.25], ["Ru", "2d", 0, 0.5, 0.75], ["O", "8g", 0.1825, 0.2965, 0.6695]], "relaxed_in": "r²SCAN", "starting_structure": "a calculated one from the Alexandria database"}, "ground_state": {"method": "r²SCAN", "program": "dft", "energy_above_hull_meV_per_atom": 79}, "notes_on_the_results": {"notes": ["By their coarse meshes of k-points, the list's energies can be several meV off.", "Spins are opposed in half of the Ru–Ru pairs at 6.09 Å and in all at 6.18 Å. The spins form alternating (110) layers, 4.4 Å apart. With its spins parallel, the net moment is 1.00 μB per formula unit, which counts the spin outside the spheres too.", "This is the lowest state found from five collinear starts. The list's distances and energies, per Ru, are from rougher runs with fewer k-points, on the structure relaxed from parallel spins. With the full k-points, and relaxed only where that promised a gain, this state lies 2.6 meV per Ru below parallel spins. Relaxing this order promised next to no gain, so its structure is the one to which the parallel start relaxed. The list leaves out the state without moments, which lies at +271.", "Without a U, the gap in r²SCAN of a compound with moments on an open d shell can be several times too narrow.", "The ground state leaves out spin–orbit coupling, which is strong on Ru, and can change or remove the moments, and with them the order and any gap."]}}